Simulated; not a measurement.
{"formula": "YSF", "space_group": "P6_3/mmc", "property": "Seebeck coefficient against doping and temperature", "of": {"carriers": "holes"}, "method": {"name": "Boltzmann equation at a constant relaxation time, on r²SCAN's bands with spin–orbit coupling", "program": "The DFT code and BoltzTraP2 26.3.1", "known_error": "In our only tests with gaps over 1 eV in r²SCAN, on three oxides and TiCoSb, whose gaps reach 2.2 eV, it fell short of all 14 measured coefficients, typically by a third. Our checks add no k-points between the lines that a note describes, so a value can occasionally be off by several times what they show, above all where many bands cross near an edge, as in a supercell."}, "notes": ["Each mass is that of one parabolic band with as many holes and the same conductivity or Seebeck coefficient.", "The values without an axis are for grains of all orientations side by side.", "While one sign of carrier conducts, the coefficient depends on how the relaxation time changes with energy, and not on its length. The second set of values has scattering in proportion to the density of states, which in doped crystals missed measurements by more, nearly always falling short, and sometimes had the wrong sign.", "The highest power factor is sought among the dopings of 10¹⁷ to 10²¹ per cm³ that give the coefficient the carriers' own sign, and leave the Fermi level within 0.5 eV of the gap.", "Doping only moves the Fermi level in the static crystal's bands, which is crude at 10²¹ per cm³. Phonon drag and polarons are left out, and whether the crystal can be so doped or so heated isn't calculated.", "The remaining notes are on the crystal's structure and ground state.", "A real form can lie above another if it is made at high pressure or temperature. DFT can also misrank two forms, as r²SCAN puts rutile above anatase, and hcp Co above bcc.", "The gap in r²SCAN is typically 20 to 30% too narrow, by our tests."], "caution": "The crystal's structure or ground state is in some doubt; see the notes after the results.", "values": {"net_doping_per_cm3": [1e+18, 1e+19, 1e+20, 1e+21], "seebeck_coefficient_microvolt_per_K": {"300 K": [507, 315, 162, 46], "600 K": [636, 439, 251, 88], "900 K": [696, 498, 303, 128]}, "seebeck_coefficient_with_scattering_by_density_of_states_microvolt_per_K": {"300 K": [419, 226, 77, 26], "600 K": [542, 346, 169, 47], "900 K": [613, 416, 226, 70]}, "seebeck_coefficient_by_axis_microvolt_per_K": {"a": {"300 K": [510, 318, 166, 47], "600 K": [640, 443, 255, 86], "900 K": [696, 498, 303, 122]}, "c": {"300 K": [null, null, null, null], "600 K": [null, null, null, null], "900 K": [null, null, null, null]}}, "conductivity_over_relaxation_time_1e18_per_ohm_m_s": {"300 K": [0.029, 0.29, 2.6, 23], "600 K": [0.025, 0.25, 2.5, 21], "900 K": [0.023, 0.23, 2.2, 19]}, "conductivity_over_relaxation_time_by_axis_1e18_per_ohm_m_s": {"a": {"300 K": [0.038, 0.38, 3.5, 33], "600 K": [0.034, 0.34, 3.3, 30], "900 K": [0.031, 0.31, 3.0, 26]}, "c": {"300 K": [null, null, null, null], "600 K": [null, null, null, null], "900 K": [null, null, null, null]}}, "fermi_level_below_the_valence_band_top_eV": {"300 K": [-0.08, -0.02, 0.06, 0.23], "600 K": [-0.24, -0.12, 0.01, 0.21], "900 K": [-0.42, -0.24, -0.05, 0.19]}, "conductivity_mass_in_electron_masses": {"300 K": [0.96, 0.98, 1.1, 1.2], "600 K": [1.1, 1.1, 1.1, 1.3], "900 K": [1.2, 1.2, 1.3, 1.5]}, "seebeck_mass_in_electron_masses": {"300 K": [1.1, 1.1, 1.5, 1.6], "600 K": [1.5, 1.5, 1.6, 1.6], "900 K": [1.6, 1.6, 1.6, 1.6]}, "highest_power_factor_over_relaxation_time_1e10_W_per_m_K2_s": {"300 K": 8.8, "600 K": 21, "900 K": 33}, "doping_at_that_power_factor_per_cm3": {"300 K": 3e+20, "600 K": 4e+20, "900 K": 6e+20}, "seebeck_coefficient_at_that_power_factor_microvolt_per_K": {"300 K": 104, "600 K": 150, "900 K": 160}, "gap_of_these_bands_eV": 2.94}, "structure": {"cell": {"a": 4.039, "c": 16.784}, "sites": [["Y", "2a", 0, 0, 0], ["Y", "2c", "1/3", "2/3", 0.25], ["S", "4f", "1/3", "2/3", 0.0861], ["F", "2b", 0, 0, 0.25], ["F", "2d", "1/3", "2/3", 0.75]], "relaxed_in": "r²SCAN", "starting_structure": "a measured one from the Crystallography Open Database"}, "ground_state": {"method": "r²SCAN", "program": "dft", "energy_above_hull_meV_per_atom": 40, "magnetic_order": "none"}, "notes_on_the_results": {"notes": ["The bands have a gap of 2.94 eV, against a gap of 2.97 eV without spin–orbit coupling.", "The sums count the calculated bands' states within 1.2 eV of the band edges, with BoltzTraP2's limit on the Fermi function's argument (fd._FD_XMAX) set to 60. For the second set, our script finds the mean squared velocity at each energy in bins of 0.005 meV, on up to eight randomly shifted k-meshes.", "BoltzTraP2 interpolated the bands from 130 k-points that symmetry leaves distinct, and misses further points near the edges by about 4 meV. The crystal's lattice planes lie up to 16.8 Å apart, so each k-point near a band edge was put on a line of 12 across the zone, at right angles to those planes. As a check, the sums were repeated with lines of half as many, and with a Fourier series that is smoother from one line to the next, each time with other random shifts. That changes the given tables of Seebeck coefficients and conductivities by 4% or less, with a coefficient's size taken as at least 86 μV/K and at most 500. Any that it changes by over 5%, or doesn't give, is null, as is an axis's coefficient wherever its conductivity is. So is any mass or power factor that rests on one, or itself changes by over 10%, or whose best doping isn't settled.", "The remaining notes are on the crystal's structure and ground state.", "The crystal lies 40 meV per atom above another structure of this formula, one from the Materials Project in space group P4/nmm."]}, "run_times": {"this_property": ["r²SCAN+SOC single point with band energies, 2 runs (12 atoms, 72 k-points): 9 s (bands at 24 k-points) and 18 s (bands at 71 k-points) on 16 vCPUs (AMD EPYC).", "r²SCAN+SOC single point with band energies (12 atoms, 72 k-points, bands at 81 k-points): 2.0 min on 4 vCPUs (Intel Xeon).", "BoltzTraP2, band interpolation and Boltzmann transport, 3 runs (12 atoms, 11 bands): from 9 s (76 irreducible k-points) to 12 s (130 irreducible k-points) on 4 vCPUs (AMD EPYC), summing to 33 s.", "Together these used 17 vCPU-minutes."]}}